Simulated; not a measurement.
{"formula": "Ba2CaTc2N6", "space_group": "C2/m", "property": "refractive index and optical absorption", "method": {"name": "r²SCAN by independent particles, moved to HSE06's gap, without excitons, local fields, phonons or spin–orbit coupling", "program": "dft", "known_error": "In our tests on 54 crystals with direct gaps over 1.2 eV, it missed the refractive index measured below the gap by 3% on average, while Abbe numbers were about a quarter too high, and absorption near the edge was often only half the measured."}, "notes": ["The onsets share the error of HSE06's gap. In our tests on 150 semiconductors to which it gave 1 to 4 eV, HSE06 missed the measured gap by 0.3 eV on average, and was up to about 1 eV too narrow in ionic ones.", "Coordinates of k are in the reciprocal axes of the conventional cell.", "The remaining notes are on the crystal's structure and ground state.", "The gap in r²SCAN is typically 20 to 30% too narrow, by our tests."], "structure": {"cell": {"a": 10.717, "b": 6.135, "c": 7.19, "beta": 121.87}, "sites": [["Ba", "4i", 0.2125, 0, 0.6974], ["Ca", "2a", 0, 0, 0], ["Tc", "4i", 0.4639, 0, 0.2947], ["N", "4i", 0.2711, 0, 0.1402], ["N", "8j", 0.0505, 0.2617, 0.2827]], "relaxed_in": "r²SCAN", "starting_structure": "a calculated one from the Alexandria database"}, "values": {"refractive_index_at_long_wavelengths": 2.4, "electronic_permittivity": 5.78, "refractive_index_at_589_nm": 2.56, "refractive_index_at_589_nm_by_polarisation": {"at 14° from c": 2.26, "along b": 2.68, "at 18° from a": 2.69}, "birefringence_at_long_wavelengths": 0.373, "birefringence_at_589_nm": 0.43, "abbe_number": 11, "onset_of_direct_absorption_at_1_per_μm_eV": 2.89, "onset_above_band_gap_eV": 0.21, "onset_of_direct_absorption_at_10_per_μm_eV": 3.5, "direct_absorption_at_589_nm_per_μm": 0, "efficiency_of_an_ideal_solar_cell_0.5_μm_thick_by_direct_absorption_percent": 5.4}, "ground_state": {"method": "r²SCAN", "program": "dft", "energy_above_hull_meV_per_atom": 0, "magnetic_order": "none"}, "notes_on_the_results": {"notes": ["Every transition is moved up by 0.89 eV, which makes the least direct gap 2.86 eV, as in HSE06. The band gap in HSE06 is 2.69 eV, and without phonons nothing is absorbed between the two.", "The transition across r²SCAN's least direct gap, at the zone-boundary point k = (0.5, 0.5, 0), is weak: its Kane energy 2|p|²/m is 0.03 eV, as a mean over polarisations. The first transition at that point whose mean Kane energy is 1 eV or more lies 2.51 eV higher.", "Some polarisation reaches 1 per μm at 2.88 eV, and at 3.06 eV all of them do, a spread of 0.18 eV. The first polarisation lies at 12° from a and the last perpendicular to the ab plane, 78° apart.", "Up to 10 eV, the mean ε₂, smoothed by 0.1 eV, has peaks of 7.0 at 4.6 eV, 9.8 at 5.7 eV and 5.8 at 7.7 eV.", "Sunlight (AM1.5G) offers 4.1 mA/cm² above the band gap of 2.69 eV, of which a film 500 nm thick on a mirror, with no reflection at its front, absorbs 2.5 by direct transitions. With only the radiative loss of a perfect absorber with that gap, a film's efficiency would be 5.4%."]}, "run_times": {"this_property": ["HSE06 single point with band energies (11 atoms, 48 k-points, bands at 8 k-points): 15 s on 16 vCPUs (Intel Xeon).", "r²SCAN single point with independent-particle optics (11 atoms, 100 k-points, 111 bands, k·p interpolation between the k-points): 38 s on 4 vCPUs (Intel Xeon).", "r²SCAN single point with independent-particle optics (11 atoms, 100 k-points, 1 k-point for the optics, 43 empty bands): 15 s on 4 vCPUs (Intel Xeon).", "Together these used 7.5 vCPU-minutes."]}}